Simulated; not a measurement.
{"formula": "Ba4GaSn3", "space_group": "Pmm2", "property": "electric field gradients and quadrupole couplings", "method": {"name": "r²SCAN", "program": "dft", "known_error": "These runs use the DFT code's usual PAW data, as the ground state did."}, "notes": ["The gradients are for atoms at rest. Vzz is the tensor's principal value of largest size. A coupling is the size of eQVzz/h, for the isotope's tabulated quadrupole moment Q (Stone, IAEA, INDC(NDS)-0833, 2021). A site's number counts its element's sites in the structure's order.", "Spin–orbit coupling is left out, which can move the gradients at and beside Sn. In our tests it moved some heavy elements' by next to nothing, and Bi's in Bi₂Se₃ by over half.", "The gradients are those of the magnetic state, whose order, uneven filling of the orbitals or slight distortion can give a site a gradient or an asymmetry that the structure's symmetry forbids. Where it makes a site's atoms differ, the largest is given. An NQR line leaves out the hyperfine field of that order, which would split it."], "caution": "Some of these results are doubtful; see the notes after them.", "values": {"sites": {"Ba1": {"Vzz_1e21_V_per_m2": -2.32, "asymmetry": 0.17, "isotope": "137Ba", "quadrupole_coupling_size_MHz": 13.2, "highest_NQR_line_MHz": 6.65}, "Ba2": {"Vzz_1e21_V_per_m2": 5.65, "asymmetry": 0.19, "isotope": "137Ba", "quadrupole_coupling_size_MHz": 32.2, "highest_NQR_line_MHz": 16.2}, "Ba3": {"Vzz_1e21_V_per_m2": -2.49, "asymmetry": 0.24, "isotope": "137Ba", "quadrupole_coupling_size_MHz": 14.2, "highest_NQR_line_MHz": 7.17}, "Ba4": {"Vzz_1e21_V_per_m2": -1.7, "asymmetry": 0.63, "isotope": "137Ba", "quadrupole_coupling_size_MHz": 9.72, "highest_NQR_line_MHz": 5.17}, "Ga": {"Vzz_1e21_V_per_m2": -2.32, "asymmetry": 0.39, "Vzz_axis": "along c", "isotope": "69Ga", "quadrupole_coupling_size_MHz": 9.6, "highest_NQR_line_MHz": 4.92}, "Sn1": {"Vzz_1e21_V_per_m2": -20.2, "asymmetry": 0.63}, "Sn2": {"Vzz_1e21_V_per_m2": -10.2, "asymmetry": 0.99}, "Sn3": {"Vzz_1e21_V_per_m2": -20.2, "asymmetry": 0.64}}}, "structure": {"cell": {"a": 4.663, "b": 5.283, "c": 12.68}, "sites": [["Ba", "1a", 0, 0, 0], ["Ba", "1b", 0, 0.5, 0.4954], ["Ba", "1c", 0.5, 0, 0.7234], ["Ba", "1d", 0.5, 0.5, 0.2265], ["Ga", "1a", 0, 0, 0.2911], ["Sn", "1b", 0, 0.5, 0.7896], ["Sn", "1c", 0.5, 0, 0.4258], ["Sn", "1d", 0.5, 0.5, 0.9329]], "relaxed_in": "r²SCAN", "starting_structure": "a calculated one from the Materials Project"}, "ground_state": {"method": "r²SCAN", "program": "dft", "energy_above_hull_meV_per_atom": 32, "magnetic_order": "ferromagnetic", "kind_of_order_is_decided_in_this_method": false}, "notes_on_the_results": {"notes": ["At Ga, a coarser mesh of k-points changes the gradient by 7%.", "By Löwdin's projections in the DFT code, Ga's p orbital along the axis of Vzz holds 0.81 electrons, and the two across it 0.71 each on average. These counts move charge from anions to cations, so they compare only between sites with like neighbours, and to about 0.03 electron. In our tests an imbalance of under 0.2 electron followed the gradient poorly.", "At Ba1, Ba2, Ba3, Ba4, Sn1, Sn2 and Sn3, a coarser mesh of k-points may change the gradient by up to a quarter, or by 0.04 × 10²¹ V/m² where it is small.", "Where the asymmetry is near 1, Vzz's sign and axis say little.", "The remaining notes are on the crystal's structure and ground state.", "The magnetic order is undecided, since no order with opposed spins was tried. DFT often gives a metal weak moments that the real one lacks, so this one's may not be real."]}, "run_times": {"this_property": ["r²SCAN single point with electric field gradients (8 atoms, 1,300 k-points, spin-polarised): 2.3 min on 16 vCPUs (Intel Xeon).", "r²SCAN single point with electric field gradients on a coarser k-mesh as a check (8 atoms, 616 k-points, spin-polarised): 2.6 min on 4 vCPUs (Intel Xeon).", "r²SCAN single point, 2 runs (8 atoms, 288 k-points, spin-polarised): 59 to 66 s each on 16 vCPUs (AMD EPYC).", "Together these used 80 vCPU-minutes."]}}